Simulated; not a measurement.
{"formula": "V4O7", "space_group": "P-1", "property": "vacancy", "of": {"defect": "O vacancy", "site": ["O", "2i", 0.4041, 0.525, 0.8496], "charge": 0}, "method": {"name": "r²SCAN+U (U = 1 eV on V) supercell, relaxed in a fixed cell", "program": "dft"}, "notes": ["Those differ slightly, which adds to the error of any difference between the runs, and can by itself fail a check.", "It is in a ferromagnetic supercell of 110 atoms that repeats every 10.2 Å.", "With a U, the energy of elemental O has a shift that is fitted to measured formation enthalpies.", "In the compound the chemical potential of O is at most its element's, and wherever it is lower, the vacancy costs less by as much.", "Only the neutral defect was calculated, though in a crystal with a gap a charged one may cost less.", "An element's sites are numbered in the order in which the structure lists them.", "The remaining notes are on the crystal's structure and ground state.", "In our tests on oxides, the gap in r²SCAN with a U missed measured ones by 0.5 eV on average, and was about as often too wide as too narrow.", "r²SCAN+U can choose the wrong magnetic order, or give one to a crystal that really has none."], "caution": "The crystal's structure or ground state is in some doubt; see the notes after the results.", "values": {"formation_energy_with_its_atom_put_in_its_element_eV": 4.48, "element_as": "O₂'s fitted energy", "change_of_net_moment_muB": 2.0}, "structure": {"cell": {"a": 5.553, "b": 6.854, "c": 6.966, "alpha": 63.31, "beta": 71.54, "gamma": 76.48}, "sites": [["V", "2i", 0.193, 0.0972, 0.2565], ["V", "2i", 0.1868, 0.102, 0.7542], ["V", "2i", 0.2754, 0.632, 0.5925], ["V", "2i", 0.2776, 0.6259, 0.0894], ["O", "2i", 0.03, 0.1689, 0.0155], ["O", "2i", 0.0851, 0.4001, 0.2513], ["O", "2i", 0.1655, 0.7725, 0.3021], ["O", "2i", 0.201, 0.944, 0.5726], ["O", "2i", 0.3576, 0.3294, 0.593], ["O", "2i", 0.4041, 0.525, 0.8496], ["O", "2i", 0.4528, 0.8902, 0.8709]], "relaxed_in": "r²SCAN+U (U = 1 eV on V)", "starting_structure": "a measured one from the Crystallography Open Database"}, "ground_state": {"method": "r²SCAN+U", "program": "dft", "energy_above_hull_meV_per_atom": 0, "magnetic_order": "ferromagnetic"}, "notes_on_the_results": {"notes": ["Of the sites that DFT relaxed, the cheapest is O6.", "Relaxing moves the nearest atoms: 3 V by 0.20 Å outwards on average.", "The crystal's gap in r²SCAN+U is 0.28 eV, and the vacancy leaves no level deep in it, and no free electrons or holes. Its filled levels lie in the valence band or near it, so any electrons that it frees lie that low, which doesn't rule out a deep donor.", "Taken as a simple anion's, the vacancy frees two electrons. A U can hold them on single atoms, so relaxations were started with them on chosen atoms, and with none chosen. In the lowest, they go mainly to 1 V at 1.9 Å and 1 V at 2.0 Å from the empty site. The moment within those atoms' spheres is 1.4 μB, against 1.0 in the crystal. Every start ended in that state. Other placements may be lower.", "A learned potential (PET-OMat) gave DFT its first guesses, and found no other low minimum by pushing the atoms around this vacancy. Also relaxed: O7, 0.01 eV higher (its largest move is O's 0.28 Å); O1, 0.28 eV higher (its largest move is O's 0.18 Å); O2, 0.29 eV higher (its largest move is V's 0.30 Å); O3, 0.37 eV higher; O4, 0.55 eV higher; O5, 0.82 eV higher.", "The remaining notes are on the crystal's structure and ground state.", "Learned potentials relaxed some other structures of this formula and put them higher, and DFT didn't calculate them, so one may still be lower."]}, "run_times": {"this_property": ["The learned potential PET-OMat, relaxations of a supercell with a vacancy (109 atoms, 7 defect positions): 87 s on 16 vCPUs (Intel Xeon).", "r²SCAN+U relaxation in a fixed cell, 22 runs (12 k-points, spin-polarised): from 5.1 min (110 atoms, 6 steps) to 21 min (109 atoms, 12 steps) on 16 vCPUs (AMD EPYC), summing to 4.0 h.", "r²SCAN+U single point, 2 runs (22 atoms, spin-polarised): 22 s (60 k-points) and 76 s (240 k-points) on 4 vCPUs.", "r²SCAN+U single point, 2 runs (109 atoms, 48 k-points, spin-polarised): 6.0 to 7.2 min each on 32 vCPUs (AMD EPYC).", "r²SCAN+U relaxation in a fixed cell, 2 runs (109 atoms, 12 k-points, spin-polarised): 58 min (6 steps) and 64 min (8 steps) on 16 vCPUs (AMD EPYC).", "Together these used 104 vCPU-hours.", "Its runs, timed or not, include those on the perfect crystal, but not any shared ones behind its element's energy."]}}